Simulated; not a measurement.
{"formula": "SrFe2(P2O7)2", "space_group": "P-1", "property": "electric field gradients and quadrupole couplings", "method": {"name": "r²SCAN+U (U = 2.5 eV on Fe)", "program": "dft", "known_error": "In our tests on 74 crystals, none a known magnet or with a U, 83 quadrupole couplings lay typically 10% from the measured ones, but small ones can be far off, and in four salts with nearly degenerate d orbitals Fe's Mössbauer splittings were mostly 1.6 to 3 times too large."}, "notes": ["The gradients are for atoms at rest. Vzz is the tensor's principal value of largest size. A coupling is the size of eQVzz/h, for the isotope's tabulated quadrupole moment Q (Stone, IAEA, INDC(NDS)-0833, 2021). A site's number counts its element's sites in the structure's order.", "The gradients are those of the magnetic state, whose order, uneven filling of the orbitals or slight distortion can give a site a gradient or an asymmetry that the structure's symmetry forbids. Where it makes a site's atoms differ, the largest is given. An NQR line leaves out the hyperfine field of that order, which would split it.", "The remaining notes are on the crystal's structure and ground state.", "In our tests on oxides, the gap in r²SCAN with a U missed measured ones by 0.5 eV on average, and was about as often too wide as too narrow.", "r²SCAN+U can choose the wrong magnetic order, or give one to a crystal that really has none."], "values": {"sites": {"Sr": {"Vzz_1e21_V_per_m2": 9.89, "asymmetry": 0.78, "isotope": "87Sr", "quadrupole_coupling_size_MHz": 73.0, "highest_NQR_line_MHz": 11.5}, "Fe1": {"Vzz_1e21_V_per_m2": 4.58, "asymmetry": 0.75}, "Fe2": {"Vzz_1e21_V_per_m2": 5.33, "asymmetry": 0.72}, "P1": {"Vzz_1e21_V_per_m2": 4.44, "asymmetry": 0.61}, "P2": {"Vzz_1e21_V_per_m2": 5.35, "asymmetry": 0.42}, "O1": {"Vzz_1e21_V_per_m2": 9.94, "asymmetry": 0.31, "Vzz_axis": "towards a neighbouring P", "isotope": "17O", "quadrupole_coupling_size_MHz": 6.15, "highest_NQR_line_MHz": 1.81}, "O2": {"Vzz_1e21_V_per_m2": 9.0, "asymmetry": 0.54, "Vzz_axis": "towards a neighbouring P", "isotope": "17O", "quadrupole_coupling_size_MHz": 5.57, "highest_NQR_line_MHz": 1.59}, "O3": {"Vzz_1e21_V_per_m2": 8.92, "asymmetry": 0.43, "Vzz_axis": "towards a neighbouring P", "isotope": "17O", "quadrupole_coupling_size_MHz": 5.52, "highest_NQR_line_MHz": 1.6}, "O4": {"Vzz_1e21_V_per_m2": 13.7, "asymmetry": 0.45, "Vzz_axis": "at 25° to its shortest bond (to P)", "isotope": "17O", "quadrupole_coupling_size_MHz": 8.5, "highest_NQR_line_MHz": 2.46}, "O5": {"Vzz_1e21_V_per_m2": 9.41, "asymmetry": 0.19, "Vzz_axis": "towards a neighbouring P", "isotope": "17O", "quadrupole_coupling_size_MHz": 5.82, "highest_NQR_line_MHz": 1.73}, "O6": {"Vzz_1e21_V_per_m2": 9.95, "asymmetry": 0.17, "Vzz_axis": "towards a neighbouring P", "isotope": "17O", "quadrupole_coupling_size_MHz": 6.16, "highest_NQR_line_MHz": 1.84}, "O7": {"Vzz_1e21_V_per_m2": 8.77, "asymmetry": 0.6, "Vzz_axis": "towards a neighbouring P", "isotope": "17O", "quadrupole_coupling_size_MHz": 5.43, "highest_NQR_line_MHz": 1.53}}}, "structure": {"cell": {"a": 4.815, "b": 7.147, "c": 7.847, "alpha": 89.92, "beta": 87.62, "gamma": 72.84}, "sites": [["Sr", "1a", 0, 0, 0], ["Fe", "1b", 0, 0, 0.5], ["Fe", "1e", 0.5, 0.5, 0], ["P", "2i", 0.0362, 0.3794, 0.2446], ["P", "2i", 0.3815, 0.2307, 0.7012], ["O", "2i", 0.0895, 0.1932, 0.3444], ["O", "2i", 0.1116, 0.6473, 0.9202], ["O", "2i", 0.1793, 0.1008, 0.7077], ["O", "2i", 0.1897, 0.4473, 0.6509], ["O", "2i", 0.313, 0.4331, 0.2084], ["O", "2i", 0.3821, 0.8203, 0.4358], ["O", "2i", 0.4918, 0.2401, 0.8821]], "relaxed_in": "r²SCAN+U (U = 2.5 eV on Fe)", "starting_structure": "a measured one from the Crystallography Open Database"}, "ground_state": {"method": "r²SCAN+U", "program": "dft", "energy_above_hull_meV_per_atom": 0, "magnetic_order": "ferrimagnetic"}, "notes_on_the_results": {"notes": ["By Löwdin's projections, O1's p orbital along the axis of Vzz holds 1.58 electrons, and the two across it 1.79 each on average; O4's p orbital along the axis of Vzz holds 1.47 electrons, and the two across it 1.81 each on average; O6's p orbital along the axis of Vzz holds 1.57 electrons, and the two across it 1.79 each on average. These counts move charge from anions to cations, so they compare only between sites with like neighbours, and to about 0.03 electron. They can explain a change of tens of percent in a gradient, but no smaller one.", "The remaining notes are on the crystal's structure and ground state.", "Its opposed Fe moments are equal, as in an antiferromagnet, and it counts as ferrimagnetic only because no symmetry relates their sites."]}, "run_times": {"this_property": ["r²SCAN+U single point with electric field gradients (21 atoms, 160 k-points, spin-polarised): 32 s on 16 vCPUs (AMD EPYC).", "r²SCAN+U single point (21 atoms, 160 k-points, spin-polarised): 64 s on 16 vCPUs (Intel Xeon).", "Together these used 26 vCPU-minutes."]}}